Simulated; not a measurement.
{"formula": "RbYZnCl6", "space_group": "P-31c", "property": "orbital make-up of the electronic states", "method": {"name": "r²SCAN+rVV10, with Löwdin's projections of the states", "program": "our DFT code", "known_error": "In our tests on 61 crystals, our DFT code and VASP agreed within 0.05 eV on a centre and 1 point on a share nine times in ten, but another choice of orbitals often changes a share by 10 to 60% of itself, and typically moves a centre by 0.1 eV, or by 0.3 for an early metal's d and 0.7 for a metal's p."}, "notes": ["Our DFT code projects the states on free atoms' orbitals, made orthogonal by Löwdin's method, and our own script averages over energy, so counts and shares are approximate.", "A shell's centre is the mean energy of the middle 80% of its filled states, over all its element's atoms, and its marks are the means around their 10% and 90% points. Its count includes its share of the bonds, so a formally empty shell has one too.", "In our tests against measurement (in arXiv:1505.05245 and arXiv:2007.11150), r²SCAN put the d states of Zn and Cd 1.6 to 3.2 eV too high.", "Energies are from the valence-band top, and states are counted down to −17 eV. A shell may have gaps between its marks, so its centre is a mean and needn't be a level. Weight in a distant band can pull a mark far out, and the centre too.", "The shares of the highest filled and the lowest empty state are means over any states that are degenerate with them. Those within 0.3 eV can differ, since a flatter band nearby can outweigh that state.", "The d shell of Y is wide enough to take in part of the neighbours' states, so its weight in the filled states can be too high.", "These states are calculated without spin–orbit coupling, which would split Rb 4p.", "The remaining notes are on the crystal's structure and ground state.", "The gap of a halide in r²SCAN+rVV10 is typically 25 to 35% too narrow, by our tests."], "caution": "Some of these results are doubtful; see the notes after them.", "values": {"filled_shells": {"Rb 4p": {"electrons_per_atom": 6.0, "centre_eV": -8.14, "lower_mark_eV": -8.2, "upper_mark_eV": -8.1}, "Y 4d": {"electrons_per_atom": 1.6, "centre_eV": null, "lower_mark_eV": null, "upper_mark_eV": -0.7}, "Zn 3d": {"electrons_per_atom": 10.0, "centre_eV": -4.55, "lower_mark_eV": -4.7, "upper_mark_eV": -3.7}, "Cl 3p": {"electrons_per_atom": 5.6, "centre_eV": -1.1, "lower_mark_eV": -2.6, "upper_mark_eV": -0.2}}, "shares_within_0.3_eV_of_the_valence_band_top_percent": {"Cl 3p": 94, "Zn 3d": 4, "the rest": 1}, "shares_within_0.3_eV_of_the_conduction_band_bottom_percent": {"Y 4d": 51, "Cl 3p": 10, "the rest": 40}, "shares_of_the_highest_filled_state_percent": {"Cl 3p": 94, "Zn 3d": 6, "the rest": 1}, "shares_of_the_lowest_empty_state_percent": {"Y 4d": 35, "Cl 3p": 7, "the rest": 58}}, "structure": {"cell": {"a": 6.628, "c": 14.233}, "sites": [["Rb", "2b", 0, 0, 0], ["Y", "2c", "1/3", "2/3", 0.25], ["Zn", "2d", "2/3", "1/3", 0.25], ["Cl", "12i", 0.0194, 0.3801, 0.6477]], "relaxed_in": "r²SCAN+rVV10", "starting_structure": "a calculated one from the Alexandria database"}, "ground_state": {"method": "r²SCAN+rVV10", "program": "our DFT code", "energy_above_hull_meV_per_atom": 45, "magnetic_order": "none"}, "notes_on_the_results": {"notes": ["Part of Y 4d lies far down, among the s bands, which pull its lower mark down to −13.4 eV, and can pull its centre too, which comes out at −3.32 eV, so neither is given as a value.", "The highest energy at which Rb 4p holds most of the states is −8.07 eV, and the next band begins 3.35 eV above that.", "The rest of the states lies in shells that aren't named, such as most elements' outer s, or in no orbital, as between the atoms. At the conduction-band bottom it is so large that the named shells are a poor description. Most metals' empty p shells aren't projected on, so their neighbours' counts and shares take in part of that weight."]}, "run_times": {"this_property": ["Our DFT code, r²SCAN+rVV10 single point with density of states (18 atoms, 75 k-points, 400-point k-mesh for the density of states): 35 s on 16 vCPUs (Intel Xeon)."]}}